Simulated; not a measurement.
{"formula": "YIrGe", "space_group": "P-62m", "property": "electric field gradients and quadrupole couplings", "method": {"name": "r²SCAN", "program": "dft", "known_error": "These runs use's own PAW data, which differ from the ground state's."}, "notes": ["The gradients are for atoms at rest. Vzz is the tensor's principal value of largest size. A coupling is the size of eQVzz/h, for the isotope's tabulated quadrupole moment Q (Stone, IAEA, INDC(NDS)-0833, 2021). A site's number counts its element's sites in the structure's order.", "Spin–orbit coupling is left out, which can move the gradients at and beside Ir. In our tests it moved some heavy elements' by next to nothing, and Bi's in Bi₂Se₃ by over half."], "caution": "Some of these results are doubtful; see the notes after them.", "values": {"sites": {"Y": {"Vzz_1e21_V_per_m2": -0.65, "asymmetry": 0.97}, "Ir": {"Vzz_1e21_V_per_m2": 11.7, "asymmetry": 0.11, "Vzz_axis": "along c", "isotope": "191Ir", "quadrupole_coupling_size_MHz": 231, "highest_NQR_line_MHz": 116}, "Ge1": {"Vzz_1e21_V_per_m2": -2.44, "asymmetry": 0.0, "isotope": "73Ge", "quadrupole_coupling_size_MHz": 11.6, "highest_NQR_line_MHz": 1.93}, "Ge2": {"Vzz_1e21_V_per_m2": -8.61, "asymmetry": 0.0, "isotope": "73Ge", "quadrupole_coupling_size_MHz": 40.8, "highest_NQR_line_MHz": 6.8}}}, "structure": {"cell": {"a": 6.885, "c": 4.028}, "sites": [["Y", "3f", 0.4173, 0, 0], ["Ir", "3g", 0.7625, 0, 0.5], ["Ge", "1a", 0, 0, 0], ["Ge", "2d", "1/3", "2/3", 0.5]], "relaxed_in": "r²SCAN", "starting_structure": "a calculated one from the Open Quantum Materials Database"}, "ground_state": {"method": "r²SCAN", "program": "dft", "energy_above_hull_meV_per_atom": 32, "magnetic_order": "none"}, "notes_on_the_results": {"notes": ["By Löwdin's projections in the DFT code, Ir's d orbitals hold 8.04 electrons, and dxy + dx²−y² − (dxz + dyz)/2 − dz² is −0.15, with z along the axis of Vzz. These counts move charge from anions to cations, so they compare only between sites with like neighbours, and to about 0.03 electron. A positive imbalance makes Vzz more positive, but uneven p orbitals, which aren't counted, often outweigh it.", "The gradient at Ir is less sure than the known error says.", "At Y, Ge1 and Ge2, a coarser mesh of k-points may change the gradient by up to a quarter, or by 0.04 × 10²¹ V/m² where it is small.", "Where the asymmetry is near 1, Vzz's sign and axis say little.", "The remaining notes are on the crystal's structure and ground state.", "The crystal lies 32 meV per atom above another structure of this formula, one from the Materials Project in space group Pnma."]}, "run_times": {"this_property": ["r²SCAN single point with electric field gradients (9 atoms, 2,880 k-points): 2.9 min on 4 vCPUs (Intel Xeon).", "r²SCAN single point with electric field gradients on a coarser k-mesh as a check (9 atoms, 1,600 k-points): 51 s on 4 vCPUs (Intel Xeon).", "r²SCAN single point (9 atoms, 588 k-points): 40 s on 4 vCPUs (Intel Xeon).", "Together these used 18 vCPU-minutes."]}}